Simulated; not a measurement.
{"series": "Ions by the loss of F from MoCpₙF2, in the gas", "what_changes": "the number of Cp ligands, n", "about": "These values are gathered from the members' own records, and the series may have further members that aren't given here. A pair of members is compared in the methods that have both. The methods disagree on it if two put it in opposite orders, each by more than any stated margin, and it's otherwise too close to tell if one is within that margin. Signs are counted likewise. A percentage is null where the mean size is within the margin. Agreement between methods doesn't show that they're right.", "quantities": [{"quantity": "the threshold at 0 K of dissociative attachment, with the electron on what is lost, in eV", "methods_and_checks": ["A threshold is the least energy that an electron has to bring for the parts at rest, with no barrier or resonance calculated, and a negative one means that the step gives out energy. Single points in PySCF, in a triple-zeta basis with diffuse functions (quadruple zeta for CCSD(T)), on ωB97X-D3(BJ) structures, with a shared spin–orbit shift and, unless the value is vertical, zero-point energy. A member may never have been made. Each ion has the lowest form that any start reached. Other isomers weren't searched for, and may lie lower. Thresholds of attachment aren't checked against measurements."], "members": [{"member": "e⁻ + MoF2 → MoF + F⁻", "ωB97M-V": 1.92, "PBE0-D3(BJ)": 1.9, "r²SCAN-D4": 1.96, "B2GP-PLYP-D3(BJ)": 1.92, "CCSD(T)": 1.91}, {"member": "e⁻ + MoCpF2 → MoCpF + F⁻", "note": "The methods disagree on the spin of MoCpF2: the doublet is lower in ωB97M-V, by up to 0.04 eV. The relaxed MoCpF2 is taken as the quartet in every method. ", "ωB97M-V": 1.48, "PBE0-D3(BJ)": 1.52, "r²SCAN-D4": 1.66, "B2GP-PLYP-D3(BJ)": 1.34, "CCSD(T)": 1.41}, {"member": "e⁻ + MoCp2F2 → MoCp2F + F⁻", "ωB97M-V": 0.55, "PBE0-D3(BJ)": 0.62, "r²SCAN-D4": 0.85, "B2GP-PLYP-D3(BJ)": 0.67}], "agreement": {"margin": 0.05, "all methods": {"on_each_member's_sign": {"agree": 3, "disagree": 0}, "on_each_pair's_order": {"agree": 3, "disagree": 0}}, "PBE0-D3(BJ) against ωB97M-V": {"on_each_member's_sign": {"agree": 3, "disagree": 0}, "on_each_pair's_order": {"agree": 3, "disagree": 0}, "mean_difference": 0.03, "mean_absolute_difference_as_percent_of_the_mean_size": 3.3, "mean_absolute_difference_in_changes_between_members_as_percent_of_their_mean_size": 6.6}, "r²SCAN-D4 against ωB97M-V": {"on_each_member's_sign": {"agree": 3, "disagree": 0}, "on_each_pair's_order": {"agree": 3, "disagree": 0}, "mean_difference": 0.173, "mean_absolute_difference_as_percent_of_the_mean_size": 13.2, "mean_absolute_difference_in_changes_between_members_as_percent_of_their_mean_size": 19.0}, "B2GP-PLYP-D3(BJ) against ωB97M-V": {"on_each_member's_sign": {"agree": 3, "disagree": 0}, "on_each_pair's_order": {"agree": 3, "disagree": 0}, "mean_difference": -0.00667, "mean_absolute_difference_as_percent_of_the_mean_size": 6.6, "mean_absolute_difference_in_changes_between_members_as_percent_of_their_mean_size": 19.0}, "CCSD(T) against ωB97M-V": {"on_each_member's_sign": {"agree": 2, "disagree": 0}, "on_each_pair's_order": {"agree": 1, "disagree": 0}, "mean_difference": -0.04, "mean_absolute_difference_as_percent_of_the_mean_size": 2.4, "mean_absolute_difference_in_changes_between_members_as_percent_of_their_mean_size": 13.6}}}, {"quantity": "the threshold at 0 K of dissociative ionisation, in eV", "methods_and_checks": ["A threshold is the least energy that an electron has to bring for the parts at rest, with no barrier or resonance calculated, and a negative one means that the step gives out energy. Single points in PySCF, in a triple-zeta basis with diffuse functions (quadruple zeta for CCSD(T)), on ωB97X-D3(BJ) structures, with a shared spin–orbit shift and, unless the value is vertical, zero-point energy. A member may never have been made. Each ion has the lowest form that any start reached. Other isomers weren't searched for, and may lie lower. The check that follows covers only the members that are marked as within it. On 16 measured thresholds of dissociative ionisation (of halomethanes, three hydrides and three carbonyls), ωB97M-V is off by a mean of 0.25 eV (2.1%), which passes the limit of 3% that was set beforehand, as do its trends."], "members": [{"member": "e⁻ + MoF2 → MoF⁺ + F + 2 e⁻", "ωB97M-V": 13.12, "PBE0-D3(BJ)": 13.16, "r²SCAN-D4": 13.51, "B2GP-PLYP-D3(BJ)": 13.18, "CCSD(T)": 13.27}, {"member": "e⁻ + MoCpF2 → MoCpF⁺ + F + 2 e⁻", "note": "The methods disagree on the spin of MoCpF2: the doublet is lower in ωB97M-V, by up to 0.04 eV. The relaxed MoCpF2 is taken as the quartet in every method. ", "ωB97M-V": 11.5, "PBE0-D3(BJ)": 11.32, "r²SCAN-D4": 11.5, "B2GP-PLYP-D3(BJ)": 11.35, "CCSD(T)": 11.44}, {"member": "e⁻ + MoCp2F2 → MoCp2F⁺ + F + 2 e⁻", "ωB97M-V": 9.98, "PBE0-D3(BJ)": 9.93, "r²SCAN-D4": 10.21, "B2GP-PLYP-D3(BJ)": 9.96}], "agreement": {"margin": 0.05, "all methods": {"on_each_member's_sign": {"agree": 3, "disagree": 0}, "on_each_pair's_order": {"agree": 3, "disagree": 0}}, "PBE0-D3(BJ) against ωB97M-V": {"on_each_member's_sign": {"agree": 3, "disagree": 0}, "on_each_pair's_order": {"agree": 3, "disagree": 0}, "mean_difference": -0.0633, "mean_absolute_difference_as_percent_of_the_mean_size": 0.8, "mean_absolute_difference_in_changes_between_members_as_percent_of_their_mean_size": 7.0}, "r²SCAN-D4 against ωB97M-V": {"on_each_member's_sign": {"agree": 3, "disagree": 0}, "on_each_pair's_order": {"agree": 3, "disagree": 0}, "mean_difference": 0.207, "mean_absolute_difference_as_percent_of_the_mean_size": 1.8, "mean_absolute_difference_in_changes_between_members_as_percent_of_their_mean_size": 12.4}, "B2GP-PLYP-D3(BJ) against ωB97M-V": {"on_each_member's_sign": {"agree": 3, "disagree": 0}, "on_each_pair's_order": {"agree": 3, "disagree": 0}, "mean_difference": -0.0367, "mean_absolute_difference_as_percent_of_the_mean_size": 0.7, "mean_absolute_difference_in_changes_between_members_as_percent_of_their_mean_size": 6.7}, "CCSD(T) against ωB97M-V": {"on_each_member's_sign": {"agree": 2, "disagree": 0}, "on_each_pair's_order": {"agree": 1, "disagree": 0}, "mean_difference": 0.045, "mean_absolute_difference_as_percent_of_the_mean_size": 0.9, "mean_absolute_difference_in_changes_between_members_as_percent_of_their_mean_size": 13.0}}}, {"quantity": "the threshold at 0 K of dissociative attachment, with the electron on what remains, in eV", "methods_and_checks": ["A threshold is the least energy that an electron has to bring for the parts at rest, with no barrier or resonance calculated, and a negative one means that the step gives out energy. Single points in PySCF, in a triple-zeta basis with diffuse functions (quadruple zeta for CCSD(T)), on ωB97X-D3(BJ) structures, with a shared spin–orbit shift and, unless the value is vertical, zero-point energy. A member may never have been made. Each ion has the lowest form that any start reached. Other isomers weren't searched for, and may lie lower. Thresholds of attachment aren't checked against measurements."], "members": [{"member": "e⁻ + MoF2 → MoF⁻ + F", "note": "The methods disagree on the spin of MoF⁻: the septet is lower in r²SCAN-D4, by up to 0.07 eV. The relaxed MoF⁻ is taken as the quintet in every method.", "ωB97M-V": 4.38, "PBE0-D3(BJ)": 4.47, "r²SCAN-D4": 4.63, "B2GP-PLYP-D3(BJ)": 4.48, "CCSD(T)": 4.31}, {"member": "e⁻ + MoCpF2 → MoCpF⁻ + F", "note": "The methods disagree on the spin of MoCpF2: the doublet is lower in ωB97M-V, by up to 0.04 eV. The relaxed MoCpF2 is taken as the quartet in every method. Its own record has more doubts.", "ωB97M-V": 4.28, "PBE0-D3(BJ)": 4.35, "r²SCAN-D4": 4.52, "B2GP-PLYP-D3(BJ)": 4.09, "CCSD(T)": 4.05}, {"member": "e⁻ + MoCp2F2 → MoCp2F⁻ + F", "ωB97M-V": 3.14, "PBE0-D3(BJ)": 3.08, "r²SCAN-D4": 3.35, "B2GP-PLYP-D3(BJ)": 3.07}], "agreement": {"margin": 0.05, "all methods": {"on_each_member's_sign": {"agree": 3, "disagree": 0}, "on_each_pair's_order": {"agree": 3, "disagree": 0}}, "PBE0-D3(BJ) against ωB97M-V": {"on_each_member's_sign": {"agree": 3, "disagree": 0}, "on_each_pair's_order": {"agree": 3, "disagree": 0}, "mean_difference": 0.0333, "mean_absolute_difference_as_percent_of_the_mean_size": 1.9, "mean_absolute_difference_in_changes_between_members_as_percent_of_their_mean_size": 12.1}, "r²SCAN-D4 against ωB97M-V": {"on_each_member's_sign": {"agree": 3, "disagree": 0}, "on_each_pair's_order": {"agree": 3, "disagree": 0}, "mean_difference": 0.233, "mean_absolute_difference_as_percent_of_the_mean_size": 5.9, "mean_absolute_difference_in_changes_between_members_as_percent_of_their_mean_size": 3.2}, "B2GP-PLYP-D3(BJ) against ωB97M-V": {"on_each_member's_sign": {"agree": 3, "disagree": 0}, "on_each_pair's_order": {"agree": 3, "disagree": 0}, "mean_difference": -0.0533, "mean_absolute_difference_as_percent_of_the_mean_size": 3.1, "mean_absolute_difference_in_changes_between_members_as_percent_of_their_mean_size": 23.4}, "CCSD(T) against ωB97M-V": {"on_each_member's_sign": {"agree": 2, "disagree": 0}, "on_each_pair's_order": {"agree": 1, "disagree": 0}, "mean_difference": -0.15, "mean_absolute_difference_as_percent_of_the_mean_size": 3.5, "mean_absolute_difference_in_changes_between_members_as_percent_of_their_mean_size": 160.0}}}]}